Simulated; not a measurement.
{"formula": "Cu2PuO2(PO4)2", "space_group": "C2/m", "property": "effective masses", "method": {"name": "r²SCAN without spin–orbit coupling or phonons, as the bare bands' conductivity masses, averaged over each edge's carriers at 300 K", "program": "The DFT code and BoltzTraP2 26.3.1"}, "notes": ["A carrier's mass is the harmonic mean over directions.", "The distance to the next band is the least at one k-point, among the states within 0.1 eV of the edge.", "The moments are held in their order, which a real crystal may have lost at 300 K. Another order, even of nearly the same energy, can halve or double a heavy mass.", "Values are capped at 50 mₑ. A heavier mass is only rough, and the interpolation's noise can make it far too light.", "In reality an actinide's 5f bands are much changed by spin–orbit coupling and by correlation, which are left out, so the figures for any edge that is made of them are only a rough guide.", "The remaining notes are on the crystal's structure and ground state.", "A partly filled 5f shell has several states in r²SCAN, and a calculation can end in one that is up to 0.1 eV per atom above the lowest, with another gap and another ranking of the magnetic orders.", "r²SCAN puts the filled 5f levels of plutonium too high and the empty ones too low, so the real gap may be much wider than r²SCAN's, as it was by 1.5 to 2 eV in our tests of three dioxides.", "r²SCAN can choose the wrong magnetic order, or give one to a crystal that really has none."], "caution": "Some of these results are doubtful; see the notes after them.", "structure": {"cell": {"a": 14.092, "b": 5.779, "c": 5.021, "beta": 106.24}, "sites": [["Cu", "4e", 0.25, 0.25, 0], ["Pu", "2c", 0, 0, 0.5], ["P", "4i", 0.3484, 0, 0.5768], ["O", "4i", 0.0862, 0, 0.8307], ["O", "4i", 0.2794, 0, 0.2711], ["O", "4i", 0.2793, 0, 0.773], ["O", "8j", 0.0909, 0.2807, 0.3713]], "relaxed_in": "r²SCAN", "starting_structure": "a guess, made by putting other elements into another crystal's structure, and relaxing or resizing it with learned potentials"}, "values": {"electron_mass_mₑ": 8.2, "electron_masses_by_direction_mₑ": {"along b": 2.8, "at 3° from c": "over 50", "at 3° from the normal to the bc plane": "over 50"}, "electron_density_of_states_mass_mₑ": 12, "effective_density_of_conduction_states_at_300_K_per_cm3": 1.1e+21, "distance_to_the_next_conduction_band_of_its_spin_eV": 0.12, "hole_mass_mₑ": 4.2, "hole_masses_by_direction_mₑ": {"along c": 2.6, "along b": 3.2, "normal to the bc plane": "over 50"}, "hole_density_of_states_mass_mₑ": 5.8, "effective_density_of_valence_states_at_300_K_per_cm3": 3.5e+20, "distance_to_the_next_valence_band_of_its_spin_eV": 0.01}, "ground_state": {"method": "r²SCAN", "program": "dft", "energy_above_hull_meV_per_atom": 0, "magnetic_order": "antiferromagnetic"}, "notes_on_the_results": {"notes": ["Electrons: 2.75 mₑ along b, 2100 at 3° from c and 5300 at 3° from the normal to the bc plane, with a harmonic mean of 8.24. Their density-of-states mass, with all bands and valleys, is 12.1 mₑ. At the edge's own wavevector, the next band of its spin lies 0.14 eV higher. Among the states within 0.1 eV of the edge, that vertical distance falls to about 0.12 eV.", "Holes: 2.57 mₑ along c, 3.24 along b and 96 normal to the bc plane, with a harmonic mean of 4.23. Their density-of-states mass, with all bands and valleys, is 5.84 mₑ. At the edge's own wavevector, the next band of its spin lies 0.09 eV lower. Among the states within 0.1 eV of the edge, that vertical distance falls to about 0.01 eV.", "The gap of these bands, 1.54 eV, is well under HSE06's, 3.14, so their edges may be other states than the real ones, or have other shapes.", "The magnetic cell is twice as large as the crystal's primitive cell. That folds the bands, so the next band can be the same one, brought from another wavevector.", "The remaining notes are on the crystal's structure and ground state.", "The ground state's moments on plutonium are the spins alone, without the orbital moments that spin–orbit coupling brings. The real moments on plutonium, and their order, may be quite different, or they may vanish."], "on_the_method": {"known_error": "We have no test on magnets or on bands as narrow as its electrons' and holes', whose masses depend strongly on the functional, and whose real carriers often hop as small polarons."}}, "run_times": {"this_property": ["r²SCAN single point with band energies, 7 runs (30 atoms, 120 k-points, spin-polarised): from 3.0 min (bands at 9 k-points) to 12 min (bands at 292 k-points) on 16 vCPUs, summing to 43 min.", "BoltzTraP2, band interpolation and Boltzmann transport (30 atoms, 26 bands, 304 irreducible k-points): 14 s on 4 vCPUs (Intel Xeon).", "Together these used 12 vCPU-hours."]}}